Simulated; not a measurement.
{"formula": "TiCoIrIn", "space_group": "F-43m", "property": "magnetic moments under pressure", "method": {"name": "r²SCAN, from cells of slightly less and more volume with the shape and atoms relaxed, at 0 K", "program": "dft", "known_error": "In our tests of r²SCAN on three strongly magnetic metals, the net moment's fall with pressure was within 12% of the measured one in two of them, but three times too small in YFe₂, and in 29 crystals whose d ln m/d ln V was 1 or more, another meta-GGA found no magnetic order in half, and typically differed by a factor of two in the rest."}, "notes": ["The values leave out spin–orbit coupling.", "The remaining notes are on the crystal's structure and ground state.", "r²SCAN puts the magnetic metals Cr, Fe and Co too low in energy beside many of their compounds, so one that has been made can seem unstable, most of all where that element is among its competing phases.", "r²SCAN can give a metal moments that are too large, or that the real one lacks, and can choose the wrong order."], "structure": {"cell": {"a": 6.228}, "sites": [["Ti", "4a", 0, 0, 0], ["Co", "4c", 0.25, 0.25, 0.25], ["Ir", "4d", 0.75, 0.75, 0.75], ["In", "4b", 0.5, 0.5, 0.5]], "relaxed_in": "r²SCAN", "starting_structure": "a calculated one from the Open Quantum Materials Database"}, "values": {"log_moment_slope_with_log_volume": 0.99, "hydrostatic_bulk_modulus_GPa": 186}, "ground_state": {"method": "r²SCAN", "program": "dft", "energy_above_hull_meV_per_atom": 3, "magnetic_order": "antiferromagnetic"}, "notes_on_the_results": {"notes": ["With 2% less and more volume (steps of 0.02 in ln V), and the shape and atoms relaxed, in the same magnetic order, the pressure changes by +3.90 and −3.55 GPa, which is a bulk modulus of 186 GPa.", "The integral of the spin density's size, which is 0.51 μB per atom, changes by −2.01% when squeezed and by +1.96% when stretched, so d ln m/d ln V is 0.99."]}, "run_times": {"this_property": ["r²SCAN relaxation in a fixed cell, 5 runs (8 atoms, 720 k-points, spin-polarised, 1 step): 17 to 35 s each on 16 vCPUs (Intel Xeon), summing to 2.0 min."]}}